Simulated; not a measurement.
{"formula": "Zr6TaIr5", "space_group": "Cmmm", "property": "electric field gradients and quadrupole couplings", "method": {"name": "r²SCAN", "program": "dft", "known_error": "In our tests on 74 crystals, 83 quadrupole couplings of various elements lay typically 10% from the measured ones, and within 25% four times in five, though small ones can be far off."}, "notes": ["Spin–orbit coupling is left out, which can move the gradients at and beside Ta and Ir. In our tests it moved some heavy elements' by next to nothing, and Bi's in Bi₂Se₃ by over half."], "caution": "Some of these results are doubtful; see the notes after them.", "values": {"sites": null}, "structure": {"cell": {"a": 4.628, "b": 13.893, "c": 6.732}, "sites": [["Zr", "4k", 0, 0, 0.2528], ["Zr", "8n", 0, 0.3324, 0.2509], ["Ta", "2b", 0.5, 0, 0], ["Ir", "2c", 0.5, 0, 0.5], ["Ir", "4i", 0, 0.1683, 0], ["Ir", "4j", 0, 0.1676, 0.5]], "relaxed_in": "r²SCAN", "starting_structure": "a calculated one from the Alexandria database"}, "ground_state": {"method": "r²SCAN", "program": "dft", "energy_above_hull_meV_per_atom": 117, "magnetic_order": "none"}, "notes_on_the_results": {"notes": ["The gradients are for atoms at rest. Vzz is the tensor's principal value of largest size, in 10²¹ V/m², and η its asymmetry. C_Q is the size of eQVzz/h, for ¹⁹¹Ir, which has spin 3/2 and Q = +816 mb (Stone, IAEA, INDC(NDS)-0833, 2021). A site's number counts its element's sites in the structure's order. None is given as a value, since a gradient at Ir didn't settle.", "At Ir1, Vzz = −21.2 along c and η = 0.04, so ¹⁹¹Ir has C_Q = 418 MHz and its NQR line at 209 MHz.", "At Ir2, Vzz = +13.5 along c and η = 0.04, so ¹⁹¹Ir has C_Q = 266 MHz and its NQR line at 133 MHz.", "The gradient at Ir3 didn't settle, since its Vzz of about +1.96 changes by 0.97 on a coarser mesh of k-points.", "By Löwdin's projections, Ir1's d orbitals hold 8.00 electrons, and dxy + dx²−y² − (dxz + dyz)/2 − dz² is +0.05, with z along the axis of Vzz; Ir2's d orbitals hold 7.97 electrons, and dxy + dx²−y² − (dxz + dyz)/2 − dz² is −0.11, with z along the axis of Vzz. These counts move charge from anions to cations, so they compare only between sites with like neighbours, and to about 0.03 electron. A positive imbalance makes Vzz more positive, but uneven p orbitals, which aren't counted, often outweigh it.", "Vzz at other sites: Zr1 −1.07 (with η = 0.99, so of unsure sign), Zr2 −1.64, Ta −3.06 (with η = 0.90, so of unsure sign).", "At another element's site that isn't called unsure, a coarser mesh of k-points may change the gradient by up to a quarter, or by 0.04 × 10²¹ V/m² where it is small."]}, "run_times": {"this_property": ["r²SCAN single point with electric field gradients, 2 runs (12 atoms, 800 eV cutoff): 67 s (432 k-points) and 2.8 min (900 k-points) on 16 vCPUs (Intel Xeon).", "r²SCAN single point (12 atoms, 432 k-points): 22 s on 16 vCPUs (Intel Xeon).", "Together these used 69 vCPU-minutes."]}}